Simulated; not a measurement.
{"formula": "NaInO2", "space_group": "R-3m", "property": "relaxed structure and ground state", "method": {"name": "vdW-DF2", "program": "VASP 6.6.1", "in_general": "The crystal is relaxed with density functional theory in VASP, a plane-wave PAW code, using vdW-DF2, a nonlocal van der Waals functional, with spin. DFT starts from a learned potential's guess (PET-MAD or PET-OMat) where that lies near the starting structure, and from the starting structure too where the guess goes far. A few collinear magnetic orders are tried wherever a moment survives, and the relaxation keeps the starting symmetry unless such an order lowers it. All this is at 0 K, for perfectly ordered crystals, without zero-point energy, spin–orbit coupling or a Hubbard U. VASP gives the energies, forces and stresses, and our own optimiser moves the atoms and the cell, with the stress corrected for the finite cutoff."}, "structure": {"cell": {"a": 3.339, "c": 16.621}, "sites": [["Na", "3a", 0, 0, 0], ["In", "3b", 0, 0, 0.5], ["O", "6c", 0, 0, 0.239]], "relaxed_in": "vdW-DF2", "starting_structure": "a calculated one from the Materials Project", "before_relaxation": {"space_group": "R-3m", "cell": {"a": 3.246, "c": 16.278}, "sites": [["Na", "3a", 0, 0, 0], ["In", "3b", 0, 0, 0.5], ["O", "6c", 0, 0, 0.2384]]}}, "values": {"volume_Å3_per_atom": 13.38, "density_g_per_cm3": 5.27, "formation_energy_eV_per_atom": -1.833, "band_gap_eV": 1.71, "least_direct_gap_eV": 1.78, "magnetic_order": "none"}, "notes_on_the_results": {"notes": ["Relaxed NaInO₂: space group R-3m, 4 atoms in the primitive cell, 13.38 Å³ per atom, 5.27 g/cm³", "Neighbours: Na has 6 O at 2.48 Å [NaO₆ octahedron, angles 84 to 96°]. In has 6 O at 2.27 Å [InO₆ octahedron, angles 85 to 95°]. O has 3 In at 2.27 Å and 3 Na at 2.48 Å. The shortest Na–Na distance is 3.34 Å, In–In 3.34 Å and Na–In 3.38 Å.", "Formation energy: −1.833 eV per atom, from bcc Na (space group Im-3m), tetragonal In (space group I4/mmm) and O₂ molecules.", "Magnetism: no moments survive from a start with parallel spins.", "Band gap (vdW-DF2): 1.71 eV, indirect, from the zone-boundary point k = (0, 0, 1.5) to Γ. The least direct gap is 1.78 eV, at Γ. Here k is in the reciprocal axes of the conventional cell."]}, "run_times": {"this_calculation": ["VASP, vdW-DF2 single point, 2 runs (4 atoms): 24 s (392 k-points) and 28 s (108 k-points, spin-polarised, light settings) on 16 vCPUs (AMD EPYC).", "The learned potential PET-OMat, finite-difference Hessian to precondition DFT's relaxation (4 atoms): 12 s on 4 vCPUs (Intel Xeon).", "VASP, vdW-DF2 relaxation (4 atoms, 108 k-points, 3 steps): 36 s on 16 vCPUs (AMD EPYC).", "VASP, vdW-DF2 single point with band energies (4 atoms, 196 k-points, bands at 104 k-points): 39 s on 16 vCPUs (AMD EPYC).", "Together these used 35 vCPU-minutes."]}}